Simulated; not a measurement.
{"formula": "ZrI2", "space_group": "P2_1/m", "property": "point defect", "of": {"defect": "I vacancy", "site": ["I", "2e", 0.1032, 0.25, 0.1092]}, "method": {"name": "r²SCAN+rVV10 supercell at one k-point, searched from several starting structures in PBEsol, corrected for its size, and set against HSE06's band edges", "program": "VASP 6.6.1, with our DFT code for the band edges and the permittivity, our DFT code for the search for higher spins, and pydefect 0.10.1 for the correction", "known_error": "Seven anion vacancies' levels were 0.6 eV from measured ones on average; formation energies were 0.5 eV off for Schottky and Frenkel pairs, nearly all in halides, and a like calculation of neutral oxygen vacancies was 0.8 eV off."}, "notes": ["I₂ is taken as no richer than at 1000 K and 1 bar, and all else is at 0 K."], "caution": "Some of these results are doubtful; see the notes after them.", "structure": {"cell": {"a": 6.863, "b": 3.75, "c": 15.07, "beta": 95.69}, "sites": [["Zr", "2e", 0.1866, 0.25, 0.497], ["Zr", "2e", 0.6877, 0.25, 0.0034], ["I", "2e", 0.1032, 0.25, 0.1092], ["I", "2e", 0.3877, 0.25, 0.8533], ["I", "2e", 0.5547, 0.25, 0.3908], ["I", "2e", 0.9494, 0.25, 0.6466]], "relaxed_in": "r²SCAN+rVV10", "starting_structure": "a measured one from the Crystallography Open Database"}, "values": {"host_band_gap_eV": 0.65, "stable_charges": null, "transition_levels": [{"charges": "+1/0", "above_valence_band_eV": null, "below_conduction_band_eV": null}], "formation_energy_with_fermi_level_at_valence_band_top_eV": {"+1": null, "0": 1.56}, "formation_energy_with_fermi_level_in_mid_gap_eV": 1.56, "growth_for_these_energies": {"favours_the_defect": "most", "chemical_potentials_from_elements_at_0_K_eV": {"I": -1.57}, "in_equilibrium_with": ["elemental Zr"]}, "opposite_growth": {"chemical_potentials_from_elements_at_0_K_eV": {"I": -1.31}, "in_equilibrium_with": ["solid ZrI₃ from the Materials Project"], "adds_to_formation_energy_eV": 0.26}, "unpaired_electrons": {"+1": null, "0": 1}}, "ground_state": {"method": "r²SCAN+rVV10", "program": "our DFT code", "energy_above_hull_meV_per_atom": 0, "magnetic_order": "none"}, "notes_on_the_results": {"notes": ["Charges from +3 to −1 were calculated, in a supercell of 48 atoms whose images lie 10.2 Å apart. There, at one mean-value k-point, away from Γ, VASP relaxed twelve defect structures with PBEsol, and then, with r²SCAN+rVV10, the best at each charge that the defect held. A relaxation stops, often at its first step in the second functional, once it is predicted to gain under 4 meV more in the first or 8 meV in the second, and that gain is counted. One that runs out of steps may have up to 50 meV left. The size correction (after Kumagai and Oba) uses a static permittivity taken as 5 to 25 by axis. In our DFT code's perturbation theory with r²SCAN a polar vibration is too near zero in frequency to fix the permittivity, and that vibration is taken as real and very soft. That functional gives this crystal a direct gap of only 0.40 eV, so the permittivity is a rough one, from a coarse k-mesh that avoids the points of high symmetry. Of three sites it is on the one that is lowest at a charge of +1, by 0.29 and 0.29 eV in PBEsol. Its other charges were started only there, and on another site its levels may differ. Of the four sites that I has, only three were calculated.", "Aligned by the mean electrostatic potential, HSE06's valence-band top lies 0.23 eV below r²SCAN+rVV10's, and its conduction-band bottom 0.14 eV above r²SCAN+rVV10's, whose gap is 0.28 eV with the supercell's settings. These values leave out spin–orbit coupling, which hardly changes the ground state's gap. Unless it is said below, a deep level stays put while those edges move, so its depth changes by that edge's shift.", "It isn't known whether the defect can turn negative.", "At a charge of +1, its 3 nearest Zr (at first 2.99 to 3.13 Å away) move about 0.1 Å outwards. At a charge of 0, with one unpaired electron and 81% of the atoms' spin on six Zr, its 3 nearest Zr (at first 2.99 to 3.13 Å away) move by under 0.05 Å on average.", "Where a closed shell's last filled and first empty orbitals lay close in energy and were at least partly localised, our DFT code relaxed it in r²SCAN+rVV10 both without spin and as a triplet. For the charge of +1, where they lay 0.21 eV apart, the triplet lies 0.10 eV higher than the closed shell. So the spin at +1 is unsure in r²SCAN+rVV10. For the charge of −1, where they lay 0.04 eV apart, the triplet was then relaxed in VASP too, and there it puts an electron into the conduction band, and so isn't counted as a state of the defect; its total energy is 0.09 eV lower than the closed shell's. With the true, wider gap the defect might hold such a triplet, so the spin at −1 is unsure in r²SCAN+rVV10. No state with opposed spins and no net moment was sought.", "For the charge of −1 the higher spin is passed over only for how its spread carriers are counted. With the true, wider gap the defect might hold them otherwise than in r²SCAN+rVV10, and that spin might then be the lower. So the energy at a charge of −1 turns on that, and isn't settled.", "This method gives each carrier all of its band edge's move from r²SCAN to HSE06, or none of it, though a carrier may really take a part. Carriers that several atoms near the defect share are given none, which may leave the calculated state too low at a charge of +1. So the energy at a charge of +1 turns on that, and isn't settled. That leaves the list of stable charges and the level (+1/0) unsettled.", "These numbers aren't settled, and are only for information. The charges that came out stable are +1 and 0. With the Fermi level at the valence-band top, the formation energy came out at 1.50 eV at a charge of +1 and 2.39 eV at −1. Counted from the valence-band top, the runs put the level (+1/0) at 0.06 eV.", "The remaining notes are on the crystal's structure and ground state.", "In r²SCAN+rVV10, a gap as narrow as this crystal's is often half the real one, or less."]}, "run_times": {"this_property": ["Our DFT code, r²SCAN single point, 2 runs (12 atoms): 16 s (24 k-points) and 30 s (100 k-points) on 4 vCPUs (AMD EPYC).", "Our DFT code, r²SCAN single point with band energies (12 atoms, 60 k-points, bands at 126 k-points): 21 s on 16 vCPUs (AMD EPYC).", "Our DFT code, r²SCAN single point with band energies, 2 runs (12 atoms, 60 k-points): 29 s (bands at 24 k-points) and 29 s (bands at 15 k-points) on 4 vCPUs (AMD EPYC).", "Our DFT code, HSE06 single point with band energies, 3 runs (12 atoms, 40 k-points): from 3.2 min (bands at 9 k-points) to 3.4 min (bands at 8 k-points) on 32 vCPUs (AMD EPYC), summing to 9.8 min.", "Our DFT code, r²SCAN single point with band energies (12 atoms, 70 k-points, bands at 4 k-points): 17 s on 4 vCPUs (AMD EPYC).", "Our DFT code, r²SCAN DFPT permittivity and Born charges with their ground state (12 atoms, 24 k-points): 4.2 min on 16 vCPUs (AMD EPYC).", "Our DFT code, r²SCAN DFPT Γ-point phonons with their ground state (12 atoms, 24 k-points): 13 min on 16 vCPUs (AMD EPYC).", "pydefect, finite-size charge corrections, 15 runs: 2 to 5 s each on 4 vCPUs, summing to 46 s.", "Our DFT code, r²SCAN+rVV10 relaxation of a supercell's atoms, to compare its spins, 4 runs (47 atoms, 1 k-point): from 75 s (3 steps) to 13 min (spin-polarised, 4 steps) on 4 vCPUs (Intel Xeon), summing to 26 min.", "Its runs, timed or not, include those on the perfect crystal, and any on an element, but not those behind its hull of competing phases."]}}